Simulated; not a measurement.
{"formula": "SrPtCuAl5", "space_group": "Imm2", "property": "orbital make-up of the electronic states", "method": {"name": "r²SCAN, with Löwdin's projections of the states", "program": "our DFT code", "known_error": "In our tests on 61 crystals, our DFT code and VASP agreed within 0.05 eV on a centre and 1 point on a share nine times in ten, but another choice of orbitals often changes a share by 10 to 60% of itself, and typically moves a centre by 0.1 eV, or by 0.3 for an early metal's d and 0.7 for a metal's p."}, "notes": ["Our DFT code projects the states on free atoms' orbitals, made orthogonal by Löwdin's method, and our own script averages over energy, so counts and shares are approximate.", "A shell's centre is the mean energy of the middle 80% of its filled states, over all its element's atoms, and its marks are the means around their 10% and 90% points. Its count includes its share of the bonds, so a formally empty shell has one too.", "Energies are from the Fermi level, and states are counted down to −12 eV, or −17 for Al 3p. A shell may have gaps between its marks, so its centre is a mean and needn't be a level. Weight in a distant band can pull a mark far out, and the centre too.", "Densities of states are of both spins, and are converged to about 5%, except beside narrow peaks and in dips. Those at the Fermi level are averaged over about 0.1 eV, so beside a steep edge they take in its tail.", "The rest of the states lies in shells that aren't named, such as most elements' outer s, or in no orbital, as between the atoms. Most metals' empty p shells aren't projected on, so their neighbours' counts and shares take in part of that weight.", "The empty d shell of Sr is projected on for the shares, and not for the counts.", "The d shell of Sr is wide enough to take in part of the neighbours' states, so its weight at the Fermi level can be too high.", "These states are calculated without spin–orbit coupling, which would split Pt 5d."], "structure": {"cell": {"a": 4.074, "b": 7.295, "c": 9.907}, "sites": [["Sr", "2a", 0, 0, 0], ["Pt", "2b", 0, 0.5, 0.2342], ["Cu", "2b", 0, 0.5, 0.7543], ["Al", "2b", 0, 0.5, 0.9909], ["Al", "4d", 0, 0.1861, 0.3422], ["Al", "4d", 0, 0.1887, 0.6547]], "relaxed_in": "r²SCAN", "starting_structure": "a calculated one from the Open Quantum Materials Database"}, "values": {"filled_shells": {"Pt 5d": {"electrons_per_atom": 9.1, "centre_eV": -4.56, "lower_mark_eV": -5.9, "upper_mark_eV": -2.5}, "Cu 3d": {"electrons_per_atom": 9.7, "centre_eV": -4.08, "lower_mark_eV": -4.8, "upper_mark_eV": -3.2}, "Al 3p": {"electrons_per_atom": 2.3, "centre_eV": -3.55, "lower_mark_eV": -7.7, "upper_mark_eV": -0.8}}, "states_at_the_fermi_level_per_eV_per_atom": 0.26, "mean_states_per_eV_per_atom_in_ranges_from_the_fermi_level": {"−1.5 to 0 eV": 0.36, "−0.3 to 0 eV": 0.25, "0 to 0.3 eV": 0.27, "0 to 1.5 eV": 0.25}, "shares_at_the_fermi_level_percent": {"Al 3p": 58, "Sr 4d": 13, "Pt 5d": 8, "Cu 3d": 3, "the rest": 18}, "states_at_the_fermi_level_per_eV_per_atom_of_its_element": {"Sr 4d": 0.27, "Pt 5d": 0.17, "Cu 3d": 0.066, "Al 3p": 0.24}}, "ground_state": {"method": "r²SCAN", "program": "our DFT code", "energy_above_hull_meV_per_atom": 9, "magnetic_order": "none"}, "notes_on_the_results": {"notes": ["Within 1.5 eV of the Fermi level the density of states, per eV and atom and averaged over about 0.1 eV, is highest (0.50) at the lower end of that range. Within 1.5 eV of the Fermi level it is lowest (0.20) at +1.30 eV."]}, "run_times": {"this_property": ["Our DFT code, r²SCAN single point with density of states, 2 runs (8 atoms, 10×10×10 k-mesh, 18×18×18 k-mesh for the density of states): 58 to 65 s each on 16 vCPUs (AMD EPYC).", "Of these, the runs added for the analysis of the shells (methods run: r²SCAN) used 17 vCPU-minutes.", "Of these, the runs added for the analysis of the Fermi level (methods run: r²SCAN) used 15 vCPU-minutes.", "A calculation may also rest on runs that weren't added for it."]}}